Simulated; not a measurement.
{"material": "amorphous Hf₉₂La₈ oxide", "family": "amorphous high-κ oxides", "design": {"base": "Hf", "second": "La", "second_percent": 8, "third": null, "third_percent": 0, "fourth": null, "fourth_percent": 0, "nitrogen": 0}, "nominal_atomic_percent": {"Hf": 31.08, "La": 2.7, "O": 66.22}, "method": "One cell of this glass, which learned potentials quenched from the melt and DFT then relaxed. One cell's values scatter about the glass's. Springs kept the hot anions from pairing. So fast a quench leaves more disorder than a real glass has, and the composition may really crystallise or unmix. VASP then calculated the cells in r²SCAN+rVV10 at one k-point, without spin. A cell counts as relaxed if no force is over 0.15 eV/Å. A learned potential proposes how the ions follow a strain or a field, and directions in which it slides are pinned. That can leave one cell's modulus a fifth too high. The moduli are Voigt's averages, an upper bound. Neighbours are counted within 1.32 times the cation's usual distance to its three nearest anions, and their means are over the cations. The mean bond length averages each kind of bond's median. The formation energy is from the elements' crystals and molecules, whose runs had their own cutoff and k-meshes, with no correction. The electrons' responses are plain r²SCAN's. The spectrum is of independent electrons on a finer mesh, with the empty bands raised by HSE06's shift. Tauc's line is fitted where α is 30,000 to 200,000 per cm, and no gap is given where it ends well below the cells' lowest transitions. The index is at 633 nm, from ε∞ in a finite field, with that spectrum's dispersion.", "check_against_measurements": {"summary": "Against measurements on dense films and bulk glasses of oxides and oxynitrides, this method's mean error, and its root-mean-square error in a change, were: density 1% low and 5% (45 cases); Young's modulus 18% low and 21% (29 cases); index 1% high and 3% (34 cases); dielectric constant κ 3% low and 37% (76 cases); Tauc gap 13% low and 23% (31 cases, and 1 with no value). Over amorphous materials of all sorts, they were 1% high and 2% for 50 bond lengths, and 1% high and 13% for 53 coordination numbers. No formation energy or thermal conductivity was compared.", "properties": {"density": {"bar": "met", "least_change_taken_as_resolved": "12%"}, "Young's modulus": {"bar": "missed, with an error in a change of 21% (23% among films), against a bar of 11% and 64% for predicting no change", "least_change_taken_as_resolved": "26%"}, "refractive index": {"bar": "missed, with an error in a change of 4.1% among films, against a bar of 3.5% and 19% for predicting no change", "least_change_taken_as_resolved": "7%"}, "dielectric constant κ": {"bar": "missed, with an error in a change of 37% (45% among films), against a bar of 15% and 90% for predicting no change", "least_change_taken_as_resolved": "57%"}, "Tauc gap": {"bar": "missed, with an error in a change of 23%, against a bar of 9% and 39% for predicting no change", "least_change_taken_as_resolved": "26%"}, "mean bond length": {"bar": "missed, with an error in a change of 2.7% among films, against a bar of 2% and 22% for predicting no change", "least_change_taken_as_resolved": "4%"}, "mean coordination number": {"bar": "missed, with an error in a change of 13% (15% among films), against a bar of 10% and 69% for predicting no change", "least_change_taken_as_resolved": "17%"}}}, "atoms_in_the_cell": {"Hf": 31, "La": 2, "O": 65}, "density_g_per_cm3": 9.473, "youngs_modulus_gpa": 162.248, "mean_coordination": 6.667, "mean_bond_length_angstrom": 2.146, "formation_energy_ev_per_atom": -3.744, "static_dielectric_constant": 21.775, "refractive_index": 2.115, "tauc_gap_ev": 5.346, "bulk_modulus_gpa": 144.332, "shear_modulus_gpa": 61.802, "electronic_dielectric_constant": 4.344, "hse06_gap_between_levels_at_gamma_ev": 5.194, "failures": [], "structure_from_the_learned_potential": {"cubic_cell_side_angstrom": 10.654, "positions_angstrom": {"Hf": [[4.912, 6.422, 3.977], [10.126, 8.401, 1.327], [9.981, 2.646, 0.75], [4.618, 5.278, 8.768], [4.118, 2.519, 4.237], [9.92, 4.659, 6.521], [8.353, 7.288, 4.306], [1.191, 7.053, 9.022], [7.997, 4.186, 3.48], [1.059, 0.081, 3.181], [6.921, 10.043, 10.184], [7.068, 1.318, 5.13], [8.934, 7.432, 8.222], [2.63, 5.026, 6.467], [0.664, 3.335, 3.35], [7.162, 7.038, 1.091], [2.775, 8.783, 1.771], [5.584, 9.486, 4.03], [1.184, 7.001, 4.205], [4.26, 1.109, 1.051], [6.343, 4.418, 6.161], [6.206, 8.772, 7.126], [4.158, 8.375, 9.576], [8.983, 1.57, 8.525], [8.255, 0.345, 2.188], [7.753, 4.711, 9.229], [2.157, 5.497, 1.299], [1.918, 3.486, 9.536], [9.794, 9.772, 6.197], [5.157, 4.185, 1.185], [1.33, 1.84, 6.237]], "La": [[1.451, 10.616, 9.378], [4.831, 1.65, 8.19]], "O": [[3.996, 2.802, 2.24], [10.583, 3.158, 5.212], [0.214, 2.235, 9.651], [2.63, 0.98, 7.432], [10.421, 8.101, 10.017], [4.066, 5.716, 2.193], [1.521, 5.103, 3.266], [6.016, 5.419, 10.332], [2.996, 0.153, 2.4], [10.356, 5.967, 8.117], [3.077, 6.463, 4.875], [8.895, 3.405, 7.901], [8.404, 0.685, 6.51], [1.963, 1.839, 3.994], [1.044, 3.645, 7.49], [9.293, 5.489, 4.613], [5.875, 10.407, 6.042], [1.035, 9.778, 1.131], [3.676, 9.903, 0.194], [8.078, 8.29, 6.249], [2.866, 7.31, 0.187], [7.511, 10.198, 3.976], [6.841, 5.093, 2.057], [6.65, 7.764, 3.09], [1.086, 5.347, 10.197], [2.415, 8.691, 8.609], [5.28, 9.883, 8.719], [7.741, 9.004, 8.629], [5.54, 2.445, 5.998], [9.606, 3.981, 2.374], [7.872, 3.324, 5.357], [10.511, 8.548, 7.558], [8.264, 6.532, 10.004], [10.172, 8.102, 4.812], [3.528, 4.603, 10.568], [4.665, 5.372, 6.597], [3.491, 3.641, 8.222], [7.684, 2.092, 3.161], [1.127, 7.207, 2.015], [2.859, 3.229, 5.651], [5.205, 4.232, 4.194], [10.576, 0.627, 7.629], [1.809, 8.891, 3.7], [5.286, 7.262, 8.285], [0.871, 5.836, 5.891], [8.168, 9.02, 0.871], [1.274, 3.472, 1.197], [5.185, 0.863, 3.908], [4.278, 8.31, 3.0], [2.911, 1.733, 10.195], [5.374, 8.006, 5.401], [10.375, 1.56, 2.461], [6.15, 3.962, 8.202], [7.976, 5.71, 7.303], [2.775, 6.084, 8.211], [5.394, 2.538, 0.089], [6.875, 5.859, 4.741], [8.428, 3.464, 10.535], [5.85, 8.245, 0.179], [0.472, 0.192, 5.166], [7.122, 1.041, 8.965], [8.959, 6.997, 2.309], [9.788, 9.81, 2.773], [6.23, 0.215, 1.321], [8.939, 0.833, 0.229]]}}, "structure_relaxed_by_dft": {"cubic_cell_side_angstrom": 10.629, "positions_angstrom": {"Hf": [[4.897, 6.414, 3.979], [10.099, 8.359, 1.322], [9.962, 2.645, 0.758], [4.609, 5.276, 8.752], [4.11, 2.521, 4.236], [9.881, 4.623, 6.496], [8.328, 7.294, 4.292], [1.162, 7.046, 8.947], [7.994, 4.195, 3.471], [1.06, 0.056, 3.188], [6.899, 10.021, 10.164], [7.063, 1.334, 5.117], [8.878, 7.4, 8.185], [2.628, 5.022, 6.454], [0.692, 3.304, 3.335], [7.135, 7.02, 1.088], [2.771, 8.741, 1.769], [5.566, 9.483, 4.007], [1.163, 6.963, 4.204], [4.244, 1.107, 1.071], [6.342, 4.43, 6.154], [6.174, 8.778, 7.104], [4.139, 8.362, 9.556], [8.968, 1.555, 8.525], [8.249, 0.339, 2.187], [7.741, 4.693, 9.209], [2.155, 5.477, 1.288], [1.906, 3.483, 9.501], [9.767, 9.737, 6.198], [5.144, 4.176, 1.188], [1.318, 1.827, 6.224]], "La": [[1.457, 10.593, 9.394], [4.823, 1.666, 8.178]], "O": [[3.964, 2.805, 2.24], [10.562, 3.142, 5.184], [0.209, 2.235, 9.62], [2.629, 0.987, 7.413], [10.407, 8.08, 9.995], [4.049, 5.697, 2.192], [1.525, 5.08, 3.26], [6.004, 5.41, 10.316], [3.008, 0.124, 2.423], [10.279, 5.917, 8.111], [3.058, 6.446, 4.861], [8.862, 3.387, 7.887], [8.381, 0.683, 6.5], [1.971, 1.803, 3.998], [1.024, 3.627, 7.465], [9.295, 5.503, 4.593], [5.845, 10.406, 6.014], [1.038, 9.746, 1.143], [3.661, 9.887, 0.193], [8.044, 8.268, 6.242], [2.877, 7.283, 0.186], [7.508, 10.175, 3.978], [6.83, 5.087, 2.048], [6.634, 7.77, 3.067], [1.09, 5.33, 10.15], [2.401, 8.679, 8.578], [5.258, 9.875, 8.698], [7.724, 9.001, 8.602], [5.532, 2.455, 5.978], [9.608, 3.968, 2.376], [7.881, 3.338, 5.357], [10.493, 8.468, 7.529], [8.233, 6.523, 9.979], [10.14, 8.101, 4.808], [3.532, 4.585, 10.533], [4.659, 5.374, 6.561], [3.471, 3.656, 8.176], [7.688, 2.096, 3.158], [1.132, 7.182, 2.011], [2.833, 3.234, 5.625], [5.206, 4.224, 4.169], [10.55, 0.596, 7.626], [1.8, 8.848, 3.701], [5.274, 7.25, 8.262], [0.859, 5.831, 5.904], [8.154, 8.999, 0.862], [1.279, 3.463, 1.185], [5.196, 0.886, 3.874], [4.266, 8.272, 3.001], [2.91, 1.737, 10.173], [5.369, 7.996, 5.381], [10.367, 1.541, 2.445], [6.129, 3.958, 8.19], [7.926, 5.686, 7.267], [2.772, 6.084, 8.192], [5.391, 2.521, 0.1], [6.873, 5.853, 4.71], [8.404, 3.453, 10.524], [5.831, 8.233, 0.17], [0.448, 0.19, 5.158], [7.1, 1.05, 8.948], [8.935, 6.958, 2.295], [9.766, 9.767, 2.766], [6.216, 0.206, 1.333], [8.92, 0.828, 0.222]]}}, "run_times": ["melt and quench on the learned potential PET-MAD-S 1.6 (with VASP's single points, to correct its pressure), 4 runs (98 to 101 atoms): 7,021 to 7,591 s each on 4 vCPUs (AMD EPYC).", "r²SCAN+rVV10 relaxation in VASP, 6 runs (98 to 101 atoms): 359 to 3,070 s each on 16 vCPUs (AMD EPYC, Intel Xeon).", "r²SCAN response to a field in VASP, 4 runs (98 to 101 atoms): 1,919 to 3,074 s each on 16 vCPUs (AMD EPYC).", "r²SCAN+rVV10 force constants in VASP, 4 runs (98 to 101 atoms): 711 to 1,307 s each on 16 vCPUs (AMD EPYC, Intel Xeon).", "r²SCAN+rVV10 elastic constants in VASP, 6 runs (98 to 101 atoms): 1,041 to 3,872 s each on 16 vCPUs (AMD EPYC).", "HSE06 levels in VASP, 4 runs (98 to 101 atoms): 255 to 615 s each on 16 vCPUs (AMD EPYC, Intel Xeon).", "r²SCAN optical spectrum in VASP, 4 runs (98 to 101 atoms): 659 to 1,080 s each on 16 vCPUs (AMD EPYC).", "melt and quench on the learned potential PET-MAD-S 1.6, 2 runs (100 atoms): 3,652 to 4,502 s each on 4 vCPUs (Intel Xeon)."]}